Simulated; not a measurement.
{"formula": "BaAl2Si2", "space_group": "Cmcm", "property": "electron–phonon coupling and superconductivity", "method": {"name": "Harmonic phonons and their coupling to the electrons by linear response in r²SCAN, without spin–orbit coupling, and then the isotropic Eliashberg equations, with an assumed μ* of 0.13, the conventional value (arXiv:cond-mat/9604124), which we take at the phonons' root mean square energy", "program": "dft", "known_error": "In our tests on 39 superconductors it gave 0.3 to 5.5 times the measured transition temperature, and typically 1.3 times, on 20 its λ was typically 1.5 times the value inferred from experiment, and a few metals that hardly superconduct, or don't, got transitions of up to 12 K."}, "notes": ["The mesh of phonons stands for a supercell 13 Å wide. The electrons' smearing of 0.4 eV, with which the phonons were calculated, can hide a weak charge-density wave. For the sums over the Fermi surface, the phonons and their coupling were interpolated onto a much denser mesh.", "Our own script gets the gap at 0 K, which is Δ and not 2Δ, from the isotropic transition by Mitrović's fit, the coherence length from that gap, and the penetration depth from λ and the plasma energy, as means over directions for a crystal without defects.", "The remaining notes are on the crystal's structure and ground state.", "A real form can lie above another if it is made at high pressure or temperature. DFT can also misrank two forms, as r²SCAN puts rutile above anatase, and hcp Co above bcc."], "caution": "Some of these results are doubtful; see the notes after them.", "structure": {"cell": {"a": 4.323, "b": 10.796, "c": 10.269}, "sites": [["Ba", "4c", 0, 0.0854, 0.25], ["Al", "8f", 0, 0.3783, 0.0338], ["Si", "8f", 0, 0.2005, 0.6331]], "relaxed_in": "r²SCAN", "starting_structure": "a calculated one from the Materials Project"}, "values": {"electron_phonon_coupling_lambda": 0.43, "lambda_by_the_element_that_moves": {"Ba": 0.12, "Al": 0.15, "Si": 0.16}, "three_lowest_branches_share_of_lambda_percent": 22, "most_strongly_coupled_share_of_the_zone_that_gives_half_of_lambda_percent": 10, "superconducting_temperature_K": 0.4, "superconducting_temperature_at_other_mu_star_K": {"0.10": 0.8, "0.16": 0.17}, "superconducting_temperature_anisotropic_K": 1.4, "superconducting_temperature_by_mcmillans_formula_K": 0.47, "superconducting_temperature_by_allen_and_dynes_formula_K": 0.48, "superconducting_gap_meV": 0.061, "gap_spread_percent": 200, "london_penetration_depth_nm": 110, "coherence_length_nm": 1300, "sommerfeld_coefficient_with_phonon_enhancement_mJ_per_K2_per_mol_of_formula_units": 2.8, "states_of_both_spins_at_fermi_level_per_eV_per_atom": 0.16, "plasma_energy_eV": 2.2, "root_mean_square_fermi_speed_1e6_m_per_s": 0.53, "coupling_weighted_logarithmic_mean_phonon_energy_meV": 12, "coupling_weighted_root_mean_square_phonon_energy_meV": 19, "lambda_times_mean_square_phonon_energy_meV2": 160, "phonon_energy_below_which_half_of_lambda_lies_meV": 11, "highest_phonon_energy_meV": 52}, "ground_state": {"method": "r²SCAN", "program": "dft", "energy_above_hull_meV_per_atom": 64, "magnetic_order": "none"}, "notes_on_the_results": {"notes": ["The anisotropic transition temperature is from equations that let the gap vary over the Fermi surface, and follow the density of states away from the Fermi level. At a quarter of that temperature, the middle 90% of the states at the Fermi level have gaps of 0.00 to 0.27 meV, a spread of 205% of their mean.", "With an eighth of the points on the mesh for the Fermi surface, λ comes out 6% lower, and the transition 0.1 K lower. That is usually mostly the coarser mesh's own error, and no error bar. The full mesh's density of states is within 3% of the converged one. The phonons' own mesh wasn't refined. At q = (0, 0, 0.5), q = (0, 1, 0.5), q = (0.5, 0.5, 0) and q = (0.5, 0.5, 0.5) in the reciprocal axes of the cell that is given, where a distortion would double the primitive cell, the phonons are merely interpolated, so an instability there could be missed.", "A run warned that the anisotropic equations gave gaps of both signs. An assumed μ* can then stand for too little repulsion, so their transition temperature may be too high.", "The anisotropic transition temperature is over three times the isotropic one. It and the gaps' spread may rest on the coupling between a few states, which the mesh may not resolve.", "The remaining notes are on the crystal's structure and ground state.", "The crystal lies 64 meV per atom above another structure of this formula, a measured one (COD 4308097) in space group Pnma."]}, "run_times": {"this_property": ["r²SCAN single point, 2 runs (10 atoms): 6 s (48 k-points) and 14 s (384 k-points) on 4 vCPUs (AMD EPYC).", "r²SCAN relaxation (10 atoms, 180 k-points, 2 steps): 6 s on 16 vCPUs (AMD EPYC).", "r²SCAN DFPT electron–phonon coupling with its ground state, Boltzmann resistivity and Eliashberg equations (10 atoms, 324 k-points, 12-point q-mesh, 6,144-point fine k- and q-mesh): 54 min on 60 vCPUs (Intel Xeon).", "Together these used 54 vCPU-hours."]}}